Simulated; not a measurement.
{"formula": "Sr3(BO3)2", "space_group": "R-3c", "property": "electronic permittivity and Born charges", "method": {"name": "HSE06 perturbation theory, with the ions held, on the structure from r²SCAN", "program": "dft", "known_error": "In our tests of HSE06 on 19 crystals without moments, the electronic permittivity was typically 2% from the measured one, and at worst 35% too low."}, "notes": ["The indices and the reflectance, at normal incidence, hold well below the gap and above the vibrations, and the polarisability is by Clausius and Mossotti's relation. A single permittivity is a mean over directions, and the single index and the reflectance follow from the mean electronic permittivity. The principal indices are listed lowest first, and the birefringence is their spread.", "Tensors have x along a and y in the plane of a and b, and a Born tensor is that of the atom at its site's listed position, with a row for each direction of the field.", "The structure's stability wasn't tested in HSE06.", "The remaining notes are on the crystal's structure and ground state.", "The gap in r²SCAN is typically 20 to 30% too narrow, by our tests."], "values": {"electronic_permittivity": 2.85, "refractive_index": 1.69, "principal_refractive_indices": [1.61, 1.725, 1.725], "birefringence": 0.114, "reflectance_below_the_gap": 0.065, "electronic_polarisability_Å3_per_formula_unit": 13.5, "electronic_permittivity_tensor": [[2.97, 0, 0], [0, 2.97, 0], [0, 0, 2.59]], "born_charges_e": [{"site": "Sr", "mean": 2.45, "tensor": [[2.54, 0, 0], [0, 2.62, 0.06], [0, 0.02, 2.19]]}, {"site": "B", "mean": 1.99, "tensor": [[2.67, 0.01, 0], [-0.01, 2.67, 0], [0, 0, 0.63]]}, {"site": "O", "mean": -1.89, "tensor": [[-1.99, 0.33, -0.08], [0.33, -2.37, 0.13], [-0.06, 0.11, -1.31]]}]}, "structure": {"cell": {"a": 9.055, "c": 12.534}, "sites": [["Sr", "18e", 0.3547, 0, 0.25], ["B", "12c", 0, 0, 0.1156], ["O", "36f", 0.01, 0.1581, 0.3857]], "relaxed_in": "r²SCAN", "starting_structure": "a measured one from the Crystallography Open Database"}, "ground_state": {"method": "r²SCAN", "program": "dft", "energy_above_hull_meV_per_atom": 0, "magnetic_order": "none"}, "run_times": {"this_property": ["HSE06 single point (22 atoms, 3×3×3 k-mesh): 14 s on 16 vCPUs (AMD EPYC).", "HSE06 DFPT permittivity and Born charges with their ground state (22 atoms, 3×3×3 k-mesh): 2.7 min on 32 vCPUs (AMD EPYC).", "Together these used 90 vCPU-minutes."]}}